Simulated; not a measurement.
{"formula": "ZnIn2O4", "space_group": "Fd-3m", "property": "point defect", "of": {"defect": "Sn on In's site"}, "method": {"name": "DD-RSH-CAM supercell at one k-point, with the atoms held where r²SCAN left them after a search in PBEsol, and corrected for its size", "program": "VASP 6.6.1, with our DFT code for the band gap and the permittivities, and pydefect 0.10.1 for the correction", "known_error": "Seventeen donors' levels were 0.19 eV from measured ones on average, but the six deeper than 0.1 eV were 0.4 off and the worst 1.7."}, "notes": ["Charges from +1 to −1 were calculated, in a supercell of 84 atoms whose images lie 10.9 Å apart. There, at one mean-value k-point, away from Γ, VASP relaxed seven defect structures with PBEsol, and then, with r²SCAN, the best at each charge that the defect held. A relaxation stops, often at its first step in the second functional, once it is predicted to gain under 4 meV more in the first or 8 meV in the second, and that gain is counted. One that runs out of steps may have up to 50 meV left. The size correction (after Kumagai and Oba) uses a static permittivity of 10.5.", "Only the nearest neighbours are listed, so longer bonds may be left out.", "The remaining notes are on the crystal's structure and ground state.", "The gap of an oxide of Zn, Cd, In or tetravalent Sn in r²SCAN is often half the real one."], "caution": "Some of these results are doubtful; see the notes after them.", "structure": {"origin_choice": 2, "cell": {"a": 8.925}, "sites": [["Zn", "8a", 0.125, 0.125, 0.125], ["In", "16d", 0.5, 0.5, 0.5], ["O", "32e", 0.256, 0.256, 0.256]], "relaxed_in": "r²SCAN", "starting_structure": "a calculated one from the Materials Project"}, "values": {"host_band_gap_eV": 4.18, "stable_charges": [1, 0], "transition_levels": [{"charges": "+1/0", "above_valence_band_eV": 4.15, "below_conduction_band_eV": 0.03, "kind": "shallow donor"}]}, "ground_state": {"method": "r²SCAN", "program": "our DFT code", "energy_above_hull_meV_per_atom": 33, "magnetic_order": "none"}, "notes_on_the_results": {"notes": ["VASP then ran DD-RSH-CAM on two of the defect's structures and on the perfect cell, with the atoms held. Those are the states that were stable in r²SCAN or might become so, and the hybrid hasn't tested any other charge. The valence-band top is the perfect cell's highest level, moved by r²SCAN's step from its k-point to the true top, and the gap of 4.2 eV is DD-RSH-CAM's by our DFT code. DD-RSH-CAM's share of exact exchange falls from 100% at short range to 24% at long range, which is the inverse of the crystal's electronic permittivity, and is half way between at 0.3 Å.", "As the Fermi level rises through the gap, the defect's charge goes from +1 to 0. (+1/0) is shallow: no deeper state of its electron was found, and a hydrogen-like model with a calculated band mass of 0.22 free-electron masses binds it by roughly 0.027 eV. No negative state was found to be stable in the gap.", "Counting from the valence-band top, the study from r²SCAN's energies, in HSE06's gap of 3.0 eV, has (+1/0) shallow, about 0.027 eV from the conduction-band bottom by a hydrogen-like model.", "At a charge of +1, it has 6 O at 2.09 Å, where In had 6 O at 2.18 Å.", "In DD-RSH-CAM some of the charge is in a band at a charge of 0, so that state is left out.", "At a charge of −1 the extra electrons spread widely from each of the search's usual starting structures that settled in PBEsol, whose conduction band lies too low. So two distorted starting structures were relaxed again at a k-point where that band lies 1.06 eV higher. None gave a settled structure with those electrons localised in the gap. A DX centre isn't ruled out.", "These further numbers aren't settled. A state at a charge of 0 isn't counted, since some of the charge is in a band. If it is counted, then by DD-RSH-CAM's own states, at +1 and 0, (+1/0) lies 0.33 eV inside the conduction band. The energy of so spread an electron depends on the cell. At its one k-point, the perfect crystal's lowest empty level lies 0.97 eV above the conduction-band bottom, and the electron gains up to 0.41 eV by exchange with itself.", "A shallow level's depth isn't the hybrid's own, since the model takes its mass and permittivity from the study in r²SCAN. In our tests on nine oxides of Zn, Cd or main-group metals, DD-RSH-CAM's gap was always wider than the measured one, by 0.7 eV on average. So this gap may be too wide, and levels may lie nearer one edge or both than is given.", "The remaining notes are on the crystal's structure and ground state.", "Learned potentials relaxed some other structures of this formula and put them higher, and DFT didn't calculate them, so one may still be lower."]}, "run_times": {"this_property": ["Our DFT code, r²SCAN DFPT permittivity and Born charges with their ground state (14 atoms, 5×5×5 k-mesh, further k-points of its own for the field's response): 33 s on 4 vCPUs (AMD EPYC 9R45).", "Our DFT code, RPA@r²SCAN dielectric matrix at one q-point with its ground state (14 atoms, 4 k-points, 742 empty bands, 150 eV screening cutoff): 12 s on 16 vCPUs (AMD EPYC).", "Our DFT code, DD-RSH-CAM single point (14 atoms, 4×4×4 k-mesh): 21 s on 16 vCPUs (AMD EPYC).", "Our DFT code, r²SCAN single point (14 atoms, 4×4×4 k-mesh): 4 s on 4 vCPUs (Intel Xeon 6975P-C).", "Our DFT code, HSE06 single point (14 atoms, 4×4×4 k-mesh): 18 s on 16 vCPUs (Intel Xeon).", "Our DFT code, r²SCAN single point with band energies (14 atoms, 5×5×5 k-mesh, bands at 4 k-points): 6 s on 4 vCPUs (Intel Xeon 6975P-C).", "Our DFT code, r²SCAN DFPT Γ-point phonons, permittivity and Born charges with their ground state (14 atoms, 5×5×5 k-mesh, further k-points of its own for the field's response): 2.7 min on 4 vCPUs (AMD EPYC).", "pydefect, finite-size charge corrections, 7 runs: 2 to 3 s each on 4 vCPUs (AMD EPYC), summing to 15 s.", "Its runs, timed or not, include those on the perfect crystal, and the semilocal search for the defect's structures."]}}